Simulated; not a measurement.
{"formula": "Cs2PuO2Cl4", "space_group": "C2/m", "property": "lattice thermal conductivity", "of": {"temperature_K": 600}, "method": {"name": "the phonons' Boltzmann equation with three-phonon, four-phonon and isotope scattering but none by spins, and wave-like tunnelling between branches, on forces from r²SCAN+rVV10", "program": "The DFT code, phono3py 4.13 and FourPhonon 1.3, with our own scripts for the force constants", "known_error": "In our tests near 300 K, some in PBEsol, crystals that were too anharmonic for this method or had imaginary modes came out at 0.3 to 4 times the measured value."}, "notes": ["The forces are those of the ferromagnetic state that was calculated, at 0 K. Heat that the spins carry is left out, and so is their scattering of phonons. That scattering would lower the lattice's part, above all where the spins are disordered. In our test at 300 K, MnF₂, MnO and MnTe, and NiO and Fe₂O₃ with a U, came out at 0.7 to 1.4 times their measured conductivities, but Cr₂O₃ at 3.4 times.", "Pu is taken as one isotope, and the defects that radioactive decay leaves in a real crystal, which lower its conductivity, are left out.", "Wavevectors q are in the reciprocal axes of the conventional cell.", "The vibrations are calculated without spin–orbit coupling, which can shift them with such heavy atoms.", "We haven't tested the vibrations of any compound of Np, Pu, Am or Cm against measurement.", "The remaining notes are on the crystal's structure and ground state.", "A partly filled 5f shell has several states in r²SCAN, and a calculation can end in one that is up to 0.1 eV per atom above the lowest, with another gap and another ranking of the magnetic orders.", "r²SCAN puts the filled 5f levels of plutonium too high and the empty ones too low, so the real gap may be much wider than r²SCAN's, as it was by 1.5 to 2 eV in our tests of three dioxides.", "r²SCAN+rVV10 can choose the wrong magnetic order, or give one to a crystal that really has none."], "caution": "Some of these results are doubtful; see the notes after them.", "values": {"conductivity_W_per_m_K": null}, "structure": {"cell": {"a": 11.721, "b": 7.63, "c": 5.769, "beta": 99.93}, "sites": [["Cs", "4i", 0.3371, 0, 0.6833], ["Pu", "2a", 0, 0, 0], ["O", "4i", 0.115, 0, 0.2365], ["Cl", "8j", 0.1018, 0.2526, 0.7914]], "relaxed_in": "r²SCAN+rVV10", "starting_structure": "a measured one from the Crystallography Open Database"}, "ground_state": {"method": "r²SCAN+rVV10", "program": "dft", "energy_above_hull_meV_per_atom": 0, "magnetic_order": "ferromagnetic", "kind_of_order_is_decided_in_this_method": false}, "notes_on_the_results": {"notes": ["The conductivity isn't settled, since at 600 K the calculated widths of its phonons are on average 39.9% of their frequencies, counting none as over 100%, and we trust this perturbation theory only up to 8%. Without four-phonon scattering, whose calculated rates are unsure once they are so high, the mean width would be 11.4%. The fitted force constants give no imaginary phonon.", "The solution itself came to 0.39 W/(m K), as a mean over directions. That and the figures below may be far off, and count as no values. In our tests, crystals that were too anharmonic mostly came out at 0.4 to 0.9 times their measured conductivities, but CuI at 4 times. The force constants were fitted to the forces in 156 randomly displaced supercells, with Born charges found by perturbation theory with PBEsol+U, on the crystal as relaxed in that, with a U of 4 eV on Pu.", "By direction, the solution came to 0.44 W/(m K) along a, 0.23 along b and 0.42 along c, and its principal values are 0.23, 0.25 and 0.69. The lowest lies along b.", "The heat capacity is 1.42 MJ/(m³ K). In displacements as large as classical thermal motion's, the cubic forces are 29% of the harmonic ones. The strongest bonds set that figure, which says little of a loosely held atom. Over all the modes, most of which carry little heat, the phonons' widths are on average 39.9% of their frequencies, and would be 11.4% without four-phonon scattering. Four-phonon collisions make 50% of the scattering of those that carry the heat.", "Half of the heat is carried by phonons below 23 cm⁻¹, and nine tenths below 126, in a spectrum that reaches 954 and whose widest gap runs from 305 to 830. Half is carried by free paths of over 1.9 nm, in modes that hold 0.68% of the heat capacity. Half is carried by phonons that are faster than 1.3 km/s, and half by those that live longer than 1.4 ps. These medians follow whichever modes still carry the heat, so more scattering can raise them. Those figures are of the mean over directions. In the worst one, half of the heat is carried by modes that hold 0.40% of the heat capacity, and the carriers' velocities have a median component that way of 0.94 km/s, and their lifetimes a median of 1.3 ps. In the best, those are 0.52%, 0.82 km/s and 1.1 ps.", "By frequency, in steps of 25 cm⁻¹ from zero, the shares of the heat are 53, 23, 10, 1, 3, 1, 0, 0, 1 and 6%, with 2% above 250. By branch, counted from the lowest at each wavevector, the first 6 carry 10, 32, 31, 2, 3 and 2%, and the other 21 together 21%.", "These are the 8 modes with the largest shares of the heat on this mesh of 1,170 wavevectors, each with its number of equivalent wavevectors, its frequency, speed and lifetime, and their joint share: branch 3 at q = (0, 1/9, 0), ×2, 12 cm⁻¹, 2.5 km/s, 15 ps, 5.8%; branch 3 at q = (1/5, 0, 0), ×2, 14 cm⁻¹, 2.5 km/s, 7.5 ps, 3.6%; branch 3 at q = (1/5, 1/9, 0), ×4, 19 cm⁻¹, 2.4 km/s, 4.9 ps, 3.5%; branch 2 at q = (1/5, 1/9, 0), ×4, 10 cm⁻¹, 1.3 km/s, 12 ps, 2.5%; branch 3 at q = (0, 0, 1/13), ×2, 11 cm⁻¹, 2.4 km/s, 6.9 ps, 2.1%; branch 3 at q = (1/5, 0, −1/13), ×2, 18 cm⁻¹, 2.6 km/s, 4.5 ps, 2.1%; branch 2 at q = (1/5, 0, 0), ×2, 8 cm⁻¹, 1.4 km/s, 12 ps, 1.9%; branch 2 at q = (0, 1/9, 0), ×2, 7 cm⁻¹, 1.5 km/s, 13 ps, 1.8%. The modes nearest Γ also stand for the longer waves that the mesh misses, so their shares, and those of the lowest frequencies, depend on the mesh. The four-phonon rates are sampled at random, so the lifetime and share of a mode that is scattered mostly that way can be far off.", "It would be 35% higher without four-phonon scattering, the same with one isotope of each element, and the same by relaxation times, which treat every collision as resisting the flow. Tunnelling between modes gives 80% of it, or 0.31 W/(m K), which is left out of the shares of the heat above. Our own correction for the longest sound waves, which phono3py's mesh samples poorly, gives 3% of the conductivity. In grains of 100 nm, whose walls scatter every phonon, it is 0.38 W/(m K), or 97% as much. That includes 0.31 W/(m K) of tunnelling, which was calculated again with the walls' scattering added to the modes' widths. Of the heat in those grains, tunnelling aside, half is carried below 24 cm⁻¹ and nine tenths below 132, and the lowest three branches carry 70%. With tunnelling, the conductivity within such a grain is 0.43 W/(m K) along a, 0.22 along b and 0.42 along c. Tunnelling isn't calculated again for the mean values without four-phonon scattering and with one isotope of each element, but is held at 0.31 W/(m K).", "By the fitted force constants, the lowest optical mode at Γ is 40 cm⁻¹, moving the atoms mostly along b, with 70% of its kinetic energy on Cs and 20% on Cl; and the lowest mode of the waves that double the cell, at q = (1/2, 1/2, 0), is 23 cm⁻¹, with 58% of its kinetic energy on Cs and 33% on Cl. Under 40 cm⁻¹ the fit can be off by tens of cm⁻¹, and can hide a weak instability. A mode can be low because its atoms are heavy, so these shares needn't show which atom is held most loosely.", "At 600 K its phonons are strongly damped. Heat then also shifts their frequencies, which is left out, and can change the value by a third or more. The widths and the four-phonon share may be too high, and the conductivity too low, since the crystal has stiff bonds, with phonons up to 954 cm⁻¹, and where such bonds swing, as in a molecular ion, this method can overstate four-phonon scattering.", "A separate calculation of its harmonic spectrum, by frozen waves, found no imaginary mode at its own wavevectors.", "The remaining notes are on the crystal's structure and ground state.", "The ground state's moments on plutonium are the spins alone, without the orbital moments that spin–orbit coupling brings. The real moments on plutonium, and their order, may be quite different, or they may vanish.", "The magnetic order is undecided, since the lowest states are too close to rank with confidence.", "The gap depends on the order: in r²SCAN+rVV10 and on the same k-points, another state, with opposed spins and no net moment, has a gap that is 0.09 eV wider."]}, "run_times": {"this_property": ["Drawing of randomly displaced supercells: 1 s on 4 vCPUs (AMD EPYC).", "r²SCAN+rVV10 single point, 162 runs (spin-polarised): from 2.3 min (27 atoms, 2×2×2 k-mesh) to 30 min (45 atoms, 2×2×2 k-mesh) on 16 vCPUs, summing to 29 h.", "PBEsol+U single point, 5 runs (9 atoms, spin-polarised): from 7 s (24 k-points, light settings) to 48 s (160 k-points) on 4 vCPUs (AMD EPYC), summing to 1.7 min.", "PBEsol+U single point (9 atoms, 36 k-points, spin-polarised): 21 s on 16 vCPUs (AMD EPYC).", "PBEsol+U search for the lowest filling of the orbitals, 2 runs (9 atoms, 12 k-points, spin-polarised, light settings): 7 to 38 s each on 4 vCPUs (AMD EPYC).", "PBEsol+U relaxation, 2 runs (9 atoms, spin-polarised): 26 s (32 k-points, 2 steps) and 2.0 min (36 k-points, 10 steps) on 4 vCPUs (AMD EPYC).", "PBEsol+U single point with band energies, 2 runs (9 atoms, 160 k-points, spin-polarised): 14 s (bands at 38 k-points) and 16 s (bands at 79 k-points) on 16 vCPUs (AMD EPYC).", "PBEsol+U DFPT permittivity and Born charges with their ground state (9 atoms, 50 k-points, 144-point k-mesh for the field's response in a reduced basis, 288-point k-mesh for the sum of the electric susceptibility, spin-polarised): 2.1 min on 16 vCPUs (AMD EPYC).", "phono3py and FourPhonon, phonon Boltzmann transport with three-phonon scattering and randomly sampled four-phonon processes, after a fit of force constants to given forces (9 atoms, 1,170 three-phonon q-points): 5.6 min on 16 vCPUs (AMD EPYC).", "Together these used 462 vCPU-hours."]}}